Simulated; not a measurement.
{"title": "Selective deposition: a molecule's loss from a full layer of Si(nPr)(OMe)₃ [trimethoxy(propyl)silane] on hydroxylated monoclinic ZrO₂(-111), with 4.5 bridging OH per nm², by heat", "notation": "A star marks what is bound to the surface. Where an atom or a bond is called the face's, it may be the layer's.", "scope": "Only a few sorts of loss were searched, and “the by-product” is whatever leaves the layer. The molecule's going back as it came isn't among them. A step that takes a proton of the face's was tried only for a molecule with one nearby. No other isomer of what leaves was searched.", "series": [{"series": "Selective deposition: a molecule's loss from a layer of Si(nPr)(OMe)₃ [trimethoxy(propyl)silane] on each surface, by heat", "what_changes": "the surface"}, {"series": "Selective deposition: a molecule's loss from a layer of each inhibitor on hydroxylated monoclinic ZrO₂(-111), with 4.5 bridging OH per nm², by heat", "what_changes": "the inhibitor"}], "method": {"slab": "The slab was cut from the bulk crystal, with 3 trilayers, of which the lowest is held. Water was split on it, at places that were sought with the learned potential PET-MAD and ranked in r²SCAN+rVV10. Its back has the same ending, which is held too. It carries a layer of SiC₅H₁₃O₂ from Si(nPr)(OMe)₃, held by Si–O and O–Zr bonds, in place of some of the face's H (Si(nPr)(OMe)₃ + H* → SiC₅H₁₃O₂* + CH₄O), with 3 in the cell, or 2.3 per nm². Learned potentials proposed that packing, and it's full by our own criterion. For each sort of loss up to three molecules were tried, from the half that the potential finds better held (or the nearest pairs, for a disulfide), and the easiest is given. A weaker one may go sooner, and the last ones later. For this record DFT relaxed all but the 45 held atoms of the slab's 186 (Zr₃₆Si₃C₁₅H₄₈O₈₄), in a periodic cell of 11.97 by 12.18 Å at 114° (1.33 nm²) that is 30 Å high.", "dft": "Plane-wave PAW DFT, with a cutoff of 540 eV (around which the plane waves fade out), the Γ point alone, Gaussian smearing of 0.01 eV and a dipole correction. Each gas is one molecule in a box, at the same cutoff. Structures were converged on r²SCAN+rVV10's own forces, to 0.03 eV/Å unless a doubt says otherwise, by our optimiser, in which a learned potential only chooses the next point. Each energy is then a single point with a search for lower electronic states, magnetic ones included. The values in HSE06-D3(BJ), optB88-vdW, rev-vdW-DF2 and ωB97M-V are such single points on r²SCAN+rVV10's structures, and not those methods' own minima or saddles.", "search_for_reactions": "The sorts of reaction were chosen by rule, from the molecule's groups and the face's sites. Each was searched with the potential PET-MAD (PET-MAD-S 1.6, learned from r²SCAN without spin), with D3(BJ) added, from many conformers at a few sites of each kind, by climbing from half-made bonds and by driving them. DFT followed the likeliest paths of the likeliest sorts, going by their tops and by how firmly their products are held. A product is its own path's, where one was joined, and a lower one may lie at another site. No barrier was searched for between the layer and a path's own start. A lower path, or another reaction altogether, may exist.", "states": "All of these are r²SCAN+rVV10's, unless a key names another method. An atom's number is its place in the cell, and a bonded neighbour is any atom within about 1.3 times the sum of the covalent radii, which at a saddle can be a mere contact. A slab's gap and edges are those of the whole thin slab at its k-points, surface states and underside included, so they aren't the material's own. Where a molecule has no bound empty level, its LUMO is a state of its box. The dipole is the whole cell's, and is positive where its positive end is on top. Positions are those of the molecule and the atoms that hold it, with the vacuum along +z."}, "known_errors": ["This method's transition states missed our check against measurements: r²SCAN+rVV10 put 18 of 19, mostly of small molecules on silicon and metals, lower against the gas than experiments do, and was off by 0.38 eV on average (76% of their mean size, or 3.7 decades in a rate at 250 °C), and rev-vdW-DF2 by 0.30 eV (59%). A second check judged r²SCAN+rVV10's mean errors by pass marks that we fixed beforehand. Its measurements are mostly of small molecules, and its desorptions mostly of weakly bound ones, near 200 K. The 55 free-energy barriers to desorption from metals were 22% off, mostly too high, which passes, but is no better than guessing one value for all (rev-vdW-DF2 was 30% off, mostly too low, and misses). Without Au and Ag r²SCAN+rVV10's error is 32%, which would miss. The 31 on bare oxides and graphite were 18% off, which passes (rev-vdW-DF2 was 29% off, and misses). The 20 prefactors of desorption were 1.5 decades off, mostly too high, which only just passes, but is no better than guessing one value for all. The 16 free-energy barriers to a first reaction on metals were 26% off, mostly too low, which misses (rev-vdW-DF2 was 26% off, mostly too low, and misses). The 14 free-energy barriers to a layer's decomposition on metals were 51% off, mostly too high, which misses, and is no better than guessing one value for all (rev-vdW-DF2 was 50% off, and misses). The worst was four times too high, in a perfect layer that left its fragments no free site, and 3 more layers gave no value. The 10 chances that a precursor reacts at a collision were 4.2 decades off, too high in 8, which misses, and is no better than guessing one value for all (rev-vdW-DF2 was 4.0 decades off, too high in 8, and misses). About half of those references are our estimates from the dose that saturates a face, whereas the calculation is for its best site. The 12 chances that H₂ or CH₄ reacts at a collision with a metal were 1.6 decades off, too high in 12, which passes (rev-vdW-DF2 was 1.0 decades off, too high in 10, and passes). The 43 full layers' densities were 27% off, which misses. On metals the outcome was right for 42 of 43 molecules that react on heating, and 18 of 27 that leave whole, which misses. Another 5 of its slowest cases hadn't ended. No rate was checked for a precursor of Mo, Ru or Hf, on a native oxide, or for any precursor on a layer.", "Outside the rates, energies are electronic ones, extrapolated to no smearing, with no zero-point, thermal or entropy terms and no spin–orbit coupling. They hold for this slab and coverage, and the slab's size wasn't varied for this case.", "The layer is one small, perfect patch, and its neighbours' rearranging adds noise to every energy. A molecule beside a gap, a step or an earlier loss may go much sooner. One that has made further bonds to the face or to its neighbours, which this layer leaves out, may go much later.", "These are calculated steps on ideal slabs, and no forecast of whether or where a film grows, even where the methods agree. A rule that we built on such steps called 22 of 50 published cases of selective deposition rightly (44%), where always saying “no selectivity” gets 25."], "reactions": [{"sort": "loss of its tail with a proton of the face's", "equation": "C₅H₁₃O₂Si* + H* → C₃H₈ + C₂H₆O₂Si*", "reacting_bonds": {"where_the_product's_search_began": "with the proton of an OH bonded to two Zr, for the second molecule that was tried", "bonds_to_form": ["H121–C127"], "bonds_to_break": ["Si124–C127", "O115–H121"], "pairs_that_the_search_drew_together": ["Si124–O115"]}, "outcome": "No path for this step was found, so the barrier is unknown. The search ended thus: “The path has a hump, at which no saddle was found.” The product is the lowest that a separate search with the potential found, relaxed by DFT.", "doubts": ["Some of these results are doubtful; see the notes after them."], "values": [{"quantity": "reaction energy with the by-product in the gas, from the surface before it", "eV": {"r²SCAN+rVV10": 0.7, "HSE06-D3(BJ)": 0.68, "optB88-vdW": 0.73, "rev-vdW-DF2": 0.64, "ωB97M-V": 0.85}, "agreement": "The slab's 5 methods with dispersion agree on the sign, and span 0.21 eV, or 30% of r²SCAN+rVV10's value."}], "states": [{"state": "the surface after the step", "is": "a minimum", "lengths_Å": {"Si124–O115": 3.46}, "bonded_neighbours_Å": {"O115": "Zr92 1.98, Zr105 1.99", "Si124": "O118 1.59, O141 1.61, O108 1.64, O136 1.66, Zr98 2.92"}, "bader_charges_e": {"O115": -1.22, "Si124": 3.31}, "gap_eV": {"r²SCAN+rVV10": 4.21, "HSE06-D3(BJ)": 5.28}, "band_edges_from_the_vacuum_eV": {"r²SCAN+rVV10": {"highest_filled": -6.04, "lowest_empty": -1.83}, "HSE06-D3(BJ)": {"highest_filled": -6.71, "lowest_empty": -1.43}}, "dipole_e_Å": 0.19, "other_bonds_since_the_reactants": "O106–Si166 formed, and Zr102–O141 parted"}, {"state": "the leaving gas", "is": "a molecule of C₃H₈", "lengths_Å": {"H121–C127": 1.09}, "bonded_neighbours_Å": {"H121": "C127 1.09", "C127": "H121 1.09, H134 1.09, H133 1.09, C126 1.52"}, "bader_charges_e": {"H121": -0.02, "C127": 0.05}, "homo_lumo_gap_eV": {"r²SCAN+rVV10": 7.93, "HSE06-D3(BJ)": 8.32}}], "positions_Å": {"the surface after the step": "Zr92 2.08 9.22 14.17; Zr98 -3.71 9.44 14.29; Zr105 -0.47 11.03 14.77; O108 -1.46 8.90 15.12; O115 1.10 10.13 15.62; O118 -3.60 8.97 16.41; Si124 -2.03 9.04 16.65; O136 -1.48 10.59 16.90; O141 -1.42 7.96 17.68"}, "notes_on_the_results": {"doubts": ["By the surface after the step, O106–Si166 formed too. The energies include that."]}}], "rates": {"about": "Rates are by transition-state theory, from each named method's energies on r²SCAN+rVV10's structures, with a value for each temperature. The spread is the range of the methods' logarithms. rev-vdW-DF2 and optB88-vdW are close kin, so their agreement shows little. Gases are ideal, with their translation, rigid rotation, symmetry number and spin. Calculated vibrations are r²SCAN+rVV10's harmonic ones, of the whole molecule and of the surface's light atoms that it engages. A small imaginary one counts as real, and any under 50 cm⁻¹ is raised to that. Every site is taken to cover 0.2 nm², to match the calculated one, to ignore its neighbours and to trap each molecule that strikes it while it's empty. Desorption follows from that by detailed balance. “At once” marks a constant over kT/h, about 10¹³ s⁻¹, where this theory fails and no spread is given. A reaction's rate is how fast an unreacted site is converted for good, if that were its only reaction. A layer's group that leaves as a molecule counts as lost only once it's in the gas. Tunnelling, other conformers and a weakly bound molecule's free gliding are left out, so the spread isn't the whole error. These are single steps on an ideal face, and not rates of growth.", "celsius": [150, 250, 350, 450], "reactions": [{"equation": "C₅H₁₃O₂Si* + H* → C₃H₈ + C₂H₆O₂Si*", "note": "No path was found, so it has no rate."}]}, "notes_on_the_results": {"doubts": ["Every OH bridges two Zr, whereas half of those on the like face of HfO₂ are terminal, so the two differ in their sites as well as their cation."]}, "run_times": ["r²SCAN+rVV10 relaxation, with the learned potential PET-MAD choosing the steps, 3 runs (175 to 186 atoms): 53 to 594 s each on 16 vCPUs (AMD EPYC, Intel Xeon).", "r²SCAN+rVV10 single point, with a search for lower electronic states, 5 runs (175 to 186 atoms): 121 to 503 s each on 16 vCPUs (AMD EPYC, Intel Xeon).", "search for the step's paths with the learned potential PET-MAD and D3(BJ) (186 atoms): 8,442 s on 32 vCPUs (AMD EPYC).", "r²SCAN+rVV10 search for saddles and their ends in the DFT code, with the learned potential PET-MAD choosing the steps (186 atoms): 9,545 s on 16 vCPUs (AMD EPYC).", "search for the lowest product with the learned potential PET-MAD and D3(BJ) (186 atoms): 878 s on 32 vCPUs (AMD EPYC).", "r²SCAN+rVV10 relaxation of a molecule in the DFT code, with the learned potential PET-MAD choosing the steps (11 atoms): 64 s on 8 vCPUs (Intel Xeon).", "r²SCAN+rVV10 single point of a molecule in the DFT code, with a search for lower electronic states (11 atoms): 64 s on 8 vCPUs (Intel Xeon).", "r²SCAN+rVV10 search near a path's top in the DFT code, with the learned potential PET-MAD choosing the steps (186 atoms): 658 s on 16 vCPUs (Intel Xeon).", "rev-vdW-DF2 single point, with a search for lower electronic states, 3 runs (175 to 186 atoms): 80 to 298 s each on 16 vCPUs (AMD EPYC, Intel Xeon).", "optB88-vdW single point, with a search for lower electronic states, 3 runs (175 to 186 atoms): 114 to 165 s each on 16 vCPUs (AMD EPYC, Intel Xeon).", "HSE06-D3(BJ) single point, with a search for lower electronic states, 3 runs (175 to 186 atoms): 566 to 1,025 s each on 16 vCPUs (AMD EPYC, Intel Xeon).", "ωB97M-V single point, with a search for lower electronic states, 3 runs (175 to 186 atoms): 4,702 to 6,164 s each on 16 vCPUs (Intel Xeon).", "rev-vdW-DF2 single point of a molecule in the DFT code, with a search for lower electronic states (11 atoms): 44 s on 8 vCPUs (Intel Xeon).", "optB88-vdW single point of a molecule in the DFT code, with a search for lower electronic states (11 atoms): 44 s on 8 vCPUs (Intel Xeon).", "HSE06-D3(BJ) single point of a molecule in the DFT code, with a search for lower electronic states (11 atoms): 52 s on 8 vCPUs (Intel Xeon).", "ωB97M-V single point of a molecule in the DFT code, with a search for lower electronic states (11 atoms): 147 s on 8 vCPUs (Intel Xeon).", "r²SCAN+rVV10 force constants by finite differences in the DFT code, 2 runs (175 to 186 atoms): 153 to 3,488 s each on 16 vCPUs (AMD EPYC, Intel Xeon).", "r²SCAN+rVV10 force constants by finite differences in the DFT code (11 atoms): 650 s on 8 vCPUs (Intel Xeon)."]}